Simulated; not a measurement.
{"formula": "NaGa(SeO4)2", "space_group": "C2/m", "property": "relaxed structure and formation energy", "method": {"name": "r²SCAN", "program": "dft", "known_error": "On oxides and halides in our tests, it missed measured formation enthalpies by 0.07 eV per atom and volumes by 1% on average. Its competing phases and elements may have used any of our builds. Put on one zero, their energies agreed within 0.13 meV per atom in nine of ten, but about one magnetic run in fifty ended in another state."}, "notes": ["A learned potential took the relaxation's first steps, and DFT finished it. No distortion of lower symmetry was looked for, except any that an order of spins or orbitals brings, so the crystal may be unstable against one.", "The hull is built from a list of measured and predicted phases of these elements, in the same method. Most of those were relaxed by a learned potential and then loosely by DFT, which in a few left the potential's cell as it was.", "A label such as O1 counts that element's sites, in the structure's order.", "Through its 6 O, Na shares edges with 2 Ga, and corners with 6 Se. Through its 6 O, Ga shares edges with 2 Na, and corners with 6 Se. Through its 4 O, Se shares corners with 3 Na and 3 Ga.", "The formation energy is relative to bcc Na, α-Ga, trigonal Se and O₂ molecules.", "Our list of phases has no other structure of this formula, so none was compared.", "The gap in r²SCAN is typically 20 to 30% too narrow, by our tests."], "structure": {"cell": {"a": 8.119, "b": 5.392, "c": 7.122, "beta": 92.36}, "sites": [["Na", "2a", 0, 0, 0], ["Ga", "2c", 0, 0, 0.5], ["Se", "4i", 0.3645, 0, 0.7206], ["O", "4i", 0.2369, 0, 0.5341], ["O", "4i", 0.2852, 0, 0.9232], ["O", "8j", 0.0153, 0.2508, 0.296]], "relaxed_in": "r²SCAN", "before_relaxation": {"source": "a calculated one, made by putting other elements into a structure from the Materials Project or the Crystallography Open Database and relaxing it with the learned potential PET-OMat", "space_group": "C2/m", "cell": {"a": 8.408, "b": 5.451, "c": 7.424, "beta": 90.37}, "sites": [["Na", "2a", 0, 0, 0], ["Ga", "2c", 0, 0, 0.5], ["Se", "4i", 0.3548, 0, 0.7142], ["O", "4i", 0.2331, 0, 0.5338], ["O", "4i", 0.2721, 0, 0.9124], ["O", "8j", 0.0243, 0.2505, 0.3003]]}}, "values": {"formation_energy_eV_per_atom": -1.191, "energy_above_hull_meV_per_atom": 0, "cohesive_energy_eV_per_atom": 3.83, "band_gap_eV": 3.48, "gap_is_direct": false, "least_direct_gap_eV": 3.71, "density_g_per_cm3": 4.04, "volume_Å3_per_atom": 12.98, "magnetic_order": "none", "dimensions_of_bonding": 3, "is_polar": false, "nearest_neighbours_Å": {"Se–O": 1.6, "Ga–O": 1.93, "Na–O": 2.4}, "neighbours": {"Na": "6 O (2 at 2.40 and 4 at 2.50 Å)", "Ga": "6 O (2 at 1.93 and 4 at 1.99 Å) [GaO₆ octahedron, angles 85 to 95°]", "Se": "4 O (1 at 1.60, 1 at 1.65 and 2 at 1.67 Å) [SeO₄ tetrahedron, angles 107 to 118°]", "O1": "1 Se at 1.65 Å and 1 Ga at 1.93 Å (Se–O–Ga 134°)", "O2": "1 Se at 1.60 Å and 1 Na at 2.40 Å", "O3": "1 Se at 1.67 Å, 1 Ga at 1.99 Å (Se–O–Ga 131°) and 1 Na at 2.50 Å"}, "shortest_distances_of_other_pairs_Å": {"Na–Ga": 3.56}, "lowest_mixture_of_other_formulas": [{"formula": "Ga2(SeO4)3", "space_group": "R-3", "share_of_atoms": 0.708, "formation_energy_eV_per_atom": -1.039, "structure_is_by_analogy": true}, {"formula": "Na2SeO4", "space_group": "Fddd", "share_of_atoms": 0.292, "formation_energy_eV_per_atom": -1.49, "structure_is_from": "the Materials Project"}], "energy_above_that_mixture_meV_per_atom": -21}, "notes_on_the_results": {"notes": ["The relaxed crystal is itself among the listed phases, one from OQMD.", "No moments survive from a start with parallel spins.", "The band gap is indirect, from the zone-boundary point k = (1, 0, 0) to Γ. The least direct gap lies at Γ. Here k is in the reciprocal axes of the conventional cell."]}, "run_times": {"relaxation_and_ground_state": ["The learned potential PET-MAD, first guess at the structure, which DFT may not use (12 atoms): 14 s on 4 vCPUs (AMD EPYC).", "r²SCAN single point, 2 runs (12 atoms): 7 s (60 k-points, spin-polarised) and 31 s (240 k-points) on 4 vCPUs.", "r²SCAN relaxation (12 atoms, 60 k-points, 6 steps): 20 s on 4 vCPUs (Intel Xeon Platinum 8488C).", "r²SCAN single point with band energies, 2 runs (12 atoms, 64 k-points): 9 s (bands at 20 k-points) and 14 s (bands at 129 k-points) on 4 vCPUs.", "Together these used 6.3 vCPU-minutes."]}}